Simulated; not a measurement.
{"series": "Loss of a proton from Ce(III) with n × oxalate, at a net charge of +3 − 2n", "what_changes": "the number of ligands, n", "about": "These values are gathered from the members' own records, and the series may have further members that aren't given here. A pair of members is compared in the methods that have both. The methods disagree on it if two put it in opposite orders, each by more than any stated margin, and it's otherwise too close to tell if one is within that margin. Signs are counted likewise. A percentage is null where the mean size is within the margin. Agreement between methods doesn't show that they're right.", "quantities": [{"quantity": "pKa, with 12 outer waters", "methods_and_checks": ["Single points in def2-TZVPD and SMD water, with any CCSD(T) in a local approximation (DLPNO) and near its basis limit, on B3LYP-D4's structures and vibrations of the lowest forms that a learned potential proposed, at 25 °C. Any CCSD(T) has ωB97M-V's outer waters. All methods share their arrangements, which scatter by about 6 kJ/mol a solute, so small differences between members may be chance. Against 183 pKa values of complexes and oxoacids that were measured, or follow from measured constants, ωB97M-V's values with 12 outer waters were 1.6 powers of ten off on average (26% of their mean size), with a mean error of −0.3. The other methods' average misses were: PBE0-D3(BJ) 2.2, r²SCAN-D4 2.6, CCSD(T) 2.1 (on 81). Between like-charged cases that differ only in the ion or the ligand, the 1548 changes were off by 55% of their measured mean size, and 90% of the 1221 of a power of ten or more had the right sign. Within one oxidation state, the 563 changes were off by 80% of their measured mean size, and 85% of the 362 of a power of ten or more had the right sign. The check of ωB97M-V, whose marks were 2 powers of ten, 50% and 85%, was missed. "], "members": [{"member": "n = 1", "note": "[Ce(C₂O₄)(H₂O)₇]⁺ ⇌ [Ce(C₂O₄)(OH)(H₂O)₄] + 2 H₂O + H⁺. Its record lists a doubt.", "ωB97M-V": 9.9, "PBE0-D3(BJ)": 4.7, "r²SCAN-D4": 6.6}, {"member": "n = 2", "note": "[Ce(C₂O₄)₂(H₂O)₄]⁻ + H₂O ⇌ [Ce(C₂O₄)₂(OH)(H₂O)₄]²⁻ + H⁺.", "ωB97M-V": 12.1, "PBE0-D3(BJ)": 11.8, "r²SCAN-D4": 9.5}], "agreement": {"margin": 0.5, "all methods": {"on_each_member's_sign": {"agree": 2, "disagree": 0}, "on_each_pair's_order": {"agree": 1, "disagree": 0}}, "PBE0-D3(BJ) against ωB97M-V": {"on_each_member's_sign": {"agree": 2, "disagree": 0}, "on_each_pair's_order": {"agree": 1, "disagree": 0}, "mean_difference": -2.75, "mean_absolute_difference_as_percent_of_the_mean_size": 25.0, "mean_absolute_difference_in_changes_between_members_as_percent_of_their_mean_size": 222.7}, "r²SCAN-D4 against ωB97M-V": {"on_each_member's_sign": {"agree": 2, "disagree": 0}, "on_each_pair's_order": {"agree": 1, "disagree": 0}, "mean_difference": -2.95, "mean_absolute_difference_as_percent_of_the_mean_size": 26.8, "mean_absolute_difference_in_changes_between_members_as_percent_of_their_mean_size": 31.8}}}, {"quantity": "pKa, with no outer waters", "methods_and_checks": ["Single points in def2-TZVPD and SMD water, with any CCSD(T) in a local approximation (DLPNO) and near its basis limit, on B3LYP-D4's structures and vibrations of the lowest forms that a learned potential proposed, at 25 °C. Each species' form was chosen by ωB97M-V, allowing for outer waters, and so needn't be its lowest without them, or in another method. Against 184 pKa values of complexes and oxoacids that were measured, or follow from measured constants, ωB97M-V's values with no outer waters were 3.7 powers of ten off on average (61% of their mean size), with a mean error of −1.6. The other methods' average misses were: PBE0-D3(BJ) 3.7, r²SCAN-D4 3.6, LC-ωPBE-D3(BJ) 3.8, CCSD(T) 4.3 (on 98). Between like-charged cases that differ only in the ion or the ligand, the 1583 changes were off by 91% of their measured mean size, and 87% of the 1256 of a power of ten or more had the right sign. Within one oxidation state, the 564 changes were off by 118% of their measured mean size, and 85% of the 363 of a power of ten or more had the right sign. The check of ωB97M-V, whose marks were 2 powers of ten, 50% and 85%, was missed. "], "members": [{"member": "n = 1", "note": "[Ce(C₂O₄)(H₂O)₇]⁺ ⇌ [Ce(C₂O₄)(OH)(H₂O)₄] + 2 H₂O + H⁺. Its record lists a doubt.", "ωB97M-V": 8.5, "PBE0-D3(BJ)": 8.9, "r²SCAN-D4": 9.7, "LC-ωPBE-D3(BJ)": 9.1}, {"member": "n = 2", "note": "[Ce(C₂O₄)₂(H₂O)₄]⁻ ⇌ [Ce(C₂O₄)₂(OH)(H₂O)₂]²⁻ + H₂O + H⁺.", "ωB97M-V": 12.8, "PBE0-D3(BJ)": 13.7, "r²SCAN-D4": 13.5, "LC-ωPBE-D3(BJ)": 14.3}], "agreement": {"margin": 0.5, "all methods": {"on_each_member's_sign": {"agree": 2, "disagree": 0}, "on_each_pair's_order": {"agree": 1, "disagree": 0}}, "PBE0-D3(BJ) against ωB97M-V": {"on_each_member's_sign": {"agree": 2, "disagree": 0}, "on_each_pair's_order": {"agree": 1, "disagree": 0}, "mean_difference": 0.65, "mean_absolute_difference_as_percent_of_the_mean_size": 6.1, "mean_absolute_difference_in_changes_between_members_as_percent_of_their_mean_size": 11.6}, "r²SCAN-D4 against ωB97M-V": {"on_each_member's_sign": {"agree": 2, "disagree": 0}, "on_each_pair's_order": {"agree": 1, "disagree": 0}, "mean_difference": 0.95, "mean_absolute_difference_as_percent_of_the_mean_size": 8.9, "mean_absolute_difference_in_changes_between_members_as_percent_of_their_mean_size": 11.6}, "LC-ωPBE-D3(BJ) against ωB97M-V": {"on_each_member's_sign": {"agree": 2, "disagree": 0}, "on_each_pair's_order": {"agree": 1, "disagree": 0}, "mean_difference": 1.05, "mean_absolute_difference_as_percent_of_the_mean_size": 9.9, "mean_absolute_difference_in_changes_between_members_as_percent_of_their_mean_size": 20.9}}}]}